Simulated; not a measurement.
{"formula": "Mg5CdO6", "space_group": "C2/m", "property": "point defect", "of": {"defect": "Li on Cd's site"}, "method": {"name": "r²SCAN supercell at one k-point, searched from several starting structures in PBEsol, relaxed in VASP, given its energies by single points in our DFT code, corrected for its size, and set against HSE06's band edges", "program": "VASP 6.6.1 for the supercells' structures, with our DFT code for their energies, our DFT code for the band edges and the permittivity, and pydefect 0.10.1 for the correction", "known_error": "Twenty-four acceptors' levels were 0.26 eV from measured ones on average, and mostly too deep, and localised holes were up to 0.8 eV too deep; formation energies were 0.5 eV off for Schottky and Frenkel pairs, nearly all in halides, and a like calculation of neutral oxygen vacancies was 0.8 eV off. All those tests but the oxygen vacancies' had VASP's energies for the supercells, and not our DFT code's. The cells weren't relaxed again in our DFT code, which would usually change the energies only slightly. A capture's relaxation and emission peak are more sensitive to that."}, "notes": ["Charges from +1 to −1 were calculated, in a supercell of 96 atoms whose images lie 10.6 Å apart. There, at one mean-value k-point, away from Γ, VASP relaxed nine defect structures with PBEsol, and then, with r²SCAN, the best at each charge that the defect held. A relaxation stops, often at its first step in the second functional, once it is predicted to gain under 4 meV more in the first or 8 meV in the second, and that gain is counted. One that runs out of steps may have up to 50 meV left. The size correction (after Kumagai and Oba) uses a static permittivity of 12.3 to 13.0 by axis.", "The remaining notes are on the crystal's structure and ground state.", "The gap in r²SCAN is typically 20 to 30% too narrow, by our tests."], "caution": "Some of these results are doubtful; see the notes after them.", "values": {"host_band_gap_eV": 4.55, "stable_charges": null, "transition_levels": [{"charges": "0/-1", "above_valence_band_eV": null, "below_conduction_band_eV": null}], "formation_energy_with_fermi_level_at_valence_band_top_eV": {"0": 0.79, "-1": 1.44}, "formation_energy_with_fermi_level_in_mid_gap_eV": -0.84, "growth_for_these_energies": {"favours_the_defect": "most", "chemical_potentials_from_elements_at_0_K_eV": {"Li": -2.43, "Cd": -1.41}, "in_equilibrium_with": ["the phases into which the crystal would decompose, in its place", "O₂ gas at 1000 K and 1 bar", "solid CdO from the Materials Project", "solid Li₂CdO₂ from OQMD"]}, "unpaired_electrons": {"0": 1, "-1": 0}, "capture_of_a_carrier": {"charge_before": 0, "captures": "electron", "zero_phonon_line_eV": 3.91, "relaxation_energy_eV": 1.23, "mean_phonon_energy_meV": 64, "huang_rhys_factor": 19.3, "classical_barrier_to_nonradiative_capture_eV": 1.46, "emission_peak_if_radiative_eV": 2.68, "emission_width_at_300_K_eV": 0.72}}, "structure": {"cell": {"a": 5.284, "b": 9.145, "c": 5.275, "beta": 109.63}, "sites": [["Mg", "2a", 0, 0, 0], ["Mg", "4g", 0, 0.3331, 0], ["Mg", "4h", 0, 0.1675, 0.5], ["Cd", "2d", 0, 0.5, 0.5], ["O", "4i", 0.2371, 0, 0.7657], ["O", "8j", 0.2373, 0.1761, 0.2434]], "relaxed_in": "r²SCAN", "starting_structure": "a calculated one from the Alexandria database"}, "ground_state": {"method": "r²SCAN", "program": "our DFT code", "energy_above_hull_meV_per_atom": 55, "magnetic_order": "none"}, "notes_on_the_results": {"notes": ["Aligned by the mean electrostatic potential, HSE06's valence-band top lies 0.81 eV below r²SCAN's, and its conduction-band bottom 0.11 eV above r²SCAN's, whose gap is 3.63 eV with the supercell's settings. Unless it is said below, a deep level stays put while those edges move, so its depth changes by that edge's shift.", "The formation energies and levels are from single points in our DFT code with r²SCAN, at the same k-point, on the structures that VASP relaxed: the perfect cell's and the defect's at charges of +1 and −1, and also as the trapped hole distorts it. The elements' energies are our DFT code's too, as the chemical potentials are. The structures, the spins, the orbitals that decide which states count and the relaxation that follows a capture are VASP's. So are r²SCAN's own gap and band edges above.", "At the level (0/−1) the hole is localised on a single O (one with 1 Li and 5 Mg neighbours). Its energy is taken from the orbital that it empties, in the distorted cell with that orbital filled, since r²SCAN would spread it out, and moves with the valence-band top from r²SCAN to HSE06. It isn't known whether the defect can turn positive, since no starting structure put a second hole into the first one's distortion.", "At a charge of −1, it has 6 O at 2.19 to 2.26 Å, where Cd had 6 O at 2.26 to 2.28 Å. At a charge of 0 the defect has the localised hole. 74% of its orbital is on one O. The O's 5 bonds to Mg, of 2.07 to 2.13 Å, lengthen by between 0.08 and 0.19 Å, and its bond to Li, of 2.21 Å, lengthens by 0.17 Å.", "These energies put the crystal 55 meV per atom above its competing phases of other formulas, so it is taken as level with them, which narrows the chemical potentials' range or fixes them.", "At a charge of 0 the defect can capture an electron from the conduction-band bottom, which frees 3.91 eV. The atoms then move, by 1.5 amu^½ Å in mass-weighted distance, and give 1.23 eV to phonons, so the emission peaks at 2.68 eV. Of that relaxation, 0.42 eV is the correction for the cell's size, mostly for the ions' polarisation beyond it. The motion and its forces are only those within the cell. By the forces that set off that motion, the phonons' mean energy is 64 meV, and so the Huang–Rhys factor is 19. That makes the band 0.66 eV wide at half its height in the cold, and 0.72 eV at 300 K. The two states' parabolas cross 1.5 eV up, which is the classical barrier to capture without light. Any error in HSE06's gap passes into these energies. Stiff modes rule the phonons' mean energy, so the Huang–Rhys factor is a lower bound. In our tests in GaN, this method's emission peaks were 0.15 to 0.9 eV too low.", "Whether the perfect crystal traps a hole as deeply isn't known.", "O₂ is taken as no richer than at 1000 K and 1 bar, and all else is at 0 K. With the Fermi level less than 3.12 eV below the conduction-band bottom its energy is below zero, so it would form until it had pushed the Fermi level back. No growth is in equilibrium with so unstable a crystal. Its own atoms' chemical potentials are on average 0.05 eV higher than those that are used, and one element's may be many times that, which would shift the formation energies, but not the levels.", "Only the nearest neighbours are listed, so longer bonds may be left out. HSE06 often makes so wide a gap too narrow, by a few tenths of an eV or, in the widest, by over 2 eV, so levels may lie further from one edge or both than is given, and one just inside the true gap may be missed. The edges' error also passes into the formation energies of charged states, and of those with a shallow or localised carrier.", "With two or more holes, this defect may have a lower structure than the search found, since two O atoms can then bond, and not every pair was tried. So the values that this is likeliest to change aren't given, and the others are for the structures that were found."]}, "run_times": {"this_property": ["Our DFT code, r²SCAN single point (12 atoms, 100 k-points): 6 s on 4 vCPUs (AMD EPYC).", "Our DFT code, HSE06 single point with band energies (12 atoms, 36 k-points, bands at 1 k-point): 17 s on 16 vCPUs (AMD EPYC).", "Our DFT code, r²SCAN single point with band energies (12 atoms, 180 k-points, bands at 4 k-points): 9 s on 4 vCPUs (AMD EPYC).", "Our DFT code, r²SCAN DFPT Γ-point phonons, permittivity and Born charges with their ground state (12 atoms, 100 k-points, further k-points of its own for the field's response): 24 s on 16 vCPUs (AMD EPYC).", "pydefect, finite-size charge corrections, 16 runs: 2 to 4 s each on 4 vCPUs (AMD EPYC), summing to 43 s.", "Our DFT code, r²SCAN single point, 4 runs (96 atoms, 1 k-point): from 74 s to 1.8 min (both of those: charged cell) on 4 vCPUs (Intel Xeon), summing to 5.8 min.", "Our DFT code, r²SCAN single point with band energies (12 atoms, 180 k-points, bands at 18 k-points): 34 s on 4 vCPUs (Intel Xeon).", "Its runs, timed or not, include those on the perfect crystal, and any on an element, but not those behind its hull of competing phases."]}}